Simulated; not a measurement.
{"formula": "WH2Br6", "space_group": "C2/c", "property": "refractive index and optical absorption", "method": {"name": "r²SCAN+U+rVV10 by independent particles, moved to HSE06's gap, without excitons, local fields, phonons or spin–orbit coupling", "program": "dft", "known_error": "We have no test on magnets, and in our tests on 54 other crystals with direct gaps over 1.2 eV, it missed the refractive index measured below the gap by 3% on average."}, "notes": ["In a magnet one shift for all transitions is crude, and those within an ion's own shell, which colour many such crystals, are missing. Local fields would lower the index and the absorption most for light polarised perpendicular to its chains. If p, d or f levels of W form a band edge, spin–orbit coupling mixes them, which can brighten a weak or forbidden transition, though not one that parity forbids, and can shrink the spread between polarisations.", "Spin–orbit coupling, which is left out, may change the gap and this spectrum.", "The onsets share the error of HSE06's gap. In our one test on a magnet of a 4d or 5d metal HSE06's gap was about 2 eV wider than the measured one, and in 44 magnetic insulators of 3d metals it missed by 0.7 eV on average.", "The remaining notes are on the crystal's structure and ground state.", "The magnetic orders were compared without spin–orbit coupling, which is strong on W, and can change which is lowest.", "r²SCAN+U+rVV10 can choose the wrong magnetic order, or give one to a crystal that really has none."], "caution": "Some of these results are doubtful; see the notes after them.", "structure": {"cell": {"a": 12.949, "b": 11.391, "c": 6.493, "beta": 95.33}, "sites": [["W", "4e", 0, 0.0942, 0.25], ["H", "8f", 0.1259, 0.4798, 0.4463], ["Br", "8f", 0.1091, 0.0786, 0.6083], ["Br", "8f", 0.1211, 0.2357, 0.1236], ["Br", "8f", 0.1298, 0.4084, 0.6305]], "relaxed_in": "r²SCAN+U+rVV10 (U = 3 eV on W)", "starting_structure": "a calculated one from the Alexandria database"}, "values": {"refractive_index_at_long_wavelengths": 2.08, "electronic_permittivity": 4.31, "refractive_index_at_589_nm": 2.28, "refractive_index_at_589_nm_by_polarisation": {"at 37° from c": 2.06, "along b": 2.34, "at 31° from a": 2.44}, "birefringence_at_long_wavelengths": 0.201, "birefringence_at_589_nm": 0.375, "abbe_number": null, "onset_of_direct_absorption_at_1_per_μm_eV": 1.91, "onset_above_band_gap_eV": 0.6, "onset_of_direct_absorption_at_10_per_μm_eV": 2.4, "direct_absorption_at_589_nm_per_μm": 1.8, "efficiency_of_an_ideal_solar_cell_0.5_μm_thick_by_direct_absorption_percent": 18.7}, "ground_state": {"method": "r²SCAN+U+rVV10", "program": "dft", "energy_above_hull_meV_per_atom": 15, "magnetic_order": "antiferromagnetic", "kind_of_order_is_decided_in_this_method": false}, "notes_on_the_results": {"notes": ["Every transition is moved up by 0.13 eV, which makes the least direct gap 1.31 eV, as in HSE06. That is also its band gap.", "The transition across r²SCAN+U+rVV10's least direct gap is weak: its Kane energy 2|p|²/m is 0.03 eV, as a mean over polarisations. The first transition at that point whose mean Kane energy is 1 eV or more lies 2.24 eV higher.", "Direct absorption that is under 1 per μm, but can still matter in a thick piece, begins at the least direct gap of 1.31 eV.", "Some polarisation reaches 1 per μm at 1.32 eV, but from 1.63 to 1.88 eV none does, and only at 2.75 eV do they all. The first polarisation lies at 14° from c and the last at 39° from c, 52° apart. In between, the strongest absorption falls back to 0.05 per μm, at 1.44 eV.", "Up to 8 eV, the mean ε₂, smoothed by 0.1 eV, has peaks of 1.7 at 2.4 eV, 2.7 at 5.2 eV, 4.0 at 6.0 eV and 3.8 at 7.1 eV.", "Light of 589 nm lies above the direct gap, so the index there is the real part of a complex one, which we haven't tested and which can change fast with the wavelength. The mean index doesn't rise from 656 nm to 486, where it is 2.27 and 2.16, so it has no Abbe number.", "Sunlight (AM1.5G) offers 35.6 mA/cm² above the band gap of 1.31 eV, of which a film 500 nm thick on a mirror, with no reflection at its front, absorbs 20.2. With only the radiative loss of a perfect absorber with that gap, a film's efficiency would be 18.7%.", "A weaker band lies below the main absorption, and the onset at 1 per μm may be either's.", "The remaining notes are on the crystal's structure and ground state.", "The magnetic order is undecided, since the lowest states are too close to rank with confidence.", "A U works against bonds between atoms of Mo or W, and favours moments in their place. In this crystal, atoms of Mo or W have moments, and their polyhedra share edges or faces. Not all such neighbours really bond. But if these do, their moments, their couplings and the gap may be false, and a form with shorter bonds may be more stable.", "The gap in r²SCAN+U+rVV10 may be too narrow, but a U on Mo or W can also open a gap in a crystal that is really a metal."]}, "run_times": {"this_property": ["HSE06 single point with band energies, 2 runs (36 atoms, 6 k-points, bands at 6 k-points, spin-polarised): 48 to 82 s each on 32 vCPUs (Intel Xeon).", "PBEsol+U single point, 2 runs (36 atoms, 4 k-points, spin-polarised): 15 to 26 s each on 4 vCPUs (Intel Xeon).", "PBEsol+U search for the lowest filling of the orbitals (36 atoms, 4 k-points, spin-polarised, light settings): 1.9 min on 4 vCPUs (Intel Xeon).", "r²SCAN+U+rVV10 single point with independent-particle optics (36 atoms, 48 k-points, 12-point k-mesh for the optics, 307 bands, k·p interpolation between the k-points, spin-polarised): 77 s on 16 vCPUs (AMD EPYC).", "r²SCAN+U+rVV10 single point with independent-particle optics (36 atoms, 48 k-points, 1 k-point for the optics, 74 empty bands, spin-polarised): 50 s on 16 vCPUs (AMD EPYC).", "Together these used 1.9 vCPU-hours."]}}